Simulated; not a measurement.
{"title": "A matched pair for the selective deposition of Ru: Ru(dmbd)(CO)₃, with no inhibitor, on oxidised Ru and on SiOCH", "precursor": "Ru(dmbd)(CO)₃ [tricarbonyl(2,3-dimethylbutadiene)ruthenium]", "co-reactant": "H₂ [hydrogen]", "series": ["Selective deposition: Ru(dmbd)(CO)₃ [tricarbonyl(2,3-dimethylbutadiene)ruthenium], with no inhibitor, on two surfaces. The first is each member in turn, and the second is methylated amorphous SiO₂ (a model of SiOCH), with 2.8 Si–CH₃ and 1.4 OH per nm²"], "method": "Plane-wave PAW DFT, on periodic slabs. Learned potentials quenched any glass and proposed the poses and paths, and r²SCAN+rVV10 refined the lowest, so it gives the structures, bond lengths and charges. The other functionals' energies are single points on those structures, with hybrids only where the slab has a gap. A lower pose or path may exist, and only a few sorts of first reaction were searched.", "known_errors": "Such calculations failed our test of whether they predict a measured selectivity. A kinetic rule, which we fixed beforehand, turned their energies into a call of growth on one surface, on the other, or with no selectivity. It was right for 22 of 50 published cases (44%), where always saying “no selectivity” is right for 25. Of the 25 selective cases it got 6 and had 3 backwards, and it called 9 of the other 25 selective. Where all the functionals agreed it was right for 19 of 38. On 24 further cases it got 11, as does that same guess. This tests the slabs, the energies and that rule together, and says nothing of any one energy's accuracy. The simpler comparisons of rates that are given here weren't tested themselves, and neither they nor the methods' agreement should be read as a forecast of whether or where a film grows. Each surface is one small, ideal patch, which is taken to stay as it is. A rate is that of the most reactive site that was found, however scarce, so a face with few such sites can seem as reactive as one with many. Steps, grain boundaries, dirt, later reactions, the precursor's decomposition in the gas and the growth of nuclei are left out, so a ratio of first steps' rates isn't a film's selectivity. This method's transition states missed our check against measurements: r²SCAN+rVV10 put 18 of 19, mostly of small molecules on silicon and metals, lower against the gas than experiments do, and was off by 0.38 eV on average (76% of their mean size, or 3.7 decades in a rate at 250 °C), and rev-vdW-DF2 by 0.30 eV (59%). A second check judged r²SCAN+rVV10's mean errors by pass marks that we fixed beforehand. Its measurements are mostly of small molecules, and its desorptions mostly of weakly bound ones, near 200 K. The 55 free-energy barriers to desorption from metals were 22% off, mostly too high, which passes, but is no better than guessing one value for all (rev-vdW-DF2 was 30% off, mostly too low, and misses). Without Au and Ag r²SCAN+rVV10's error is 32%, which would miss. The 31 on bare oxides and graphite were 18% off, which passes (rev-vdW-DF2 was 29% off, and misses). The 20 prefactors of desorption were 1.5 decades off, mostly too high, which only just passes, but is no better than guessing one value for all. The 16 free-energy barriers to a first reaction on metals were 26% off, mostly too low, which misses (rev-vdW-DF2 was 26% off, mostly too low, and misses). The 14 free-energy barriers to a layer's decomposition on metals were 51% off, mostly too high, which misses, and is no better than guessing one value for all (rev-vdW-DF2 was 50% off, and misses). The worst was four times too high, in a perfect layer that left its fragments no free site, and 3 more layers gave no value. The 10 chances that a precursor reacts at a collision were 4.2 decades off, too high in 8, which misses, and is no better than guessing one value for all (rev-vdW-DF2 was 4.0 decades off, too high in 8, and misses). About half of those references are our estimates from the dose that saturates a face, whereas the calculation is for its best site. The 12 chances that H₂ or CH₄ reacts at a collision with a metal were 1.6 decades off, too high in 12, which passes (rev-vdW-DF2 was 1.0 decades off, too high in 10, and passes). The 43 full layers' densities were 27% off, which misses. On metals the outcome was right for 42 of 43 molecules that react on heating, and 18 of 27 that leave whole, which misses. Another 5 of its slowest cases hadn't ended. No rate was checked for a precursor of Mo, Ru or Hf, on a native oxide, or for any precursor on a layer. The SiOCH slab may not be in its lowest form. ", "definitions": "Energies are electronic ones, in eV, with no zero-point term. A binding energy, a top and a reaction energy count from the surface and the molecule apart, and are negative where they lie lower. A reaction's top is its highest saddle, or what stands in for one, and its products may lie higher still. Its barrier is that top above the whole molecule's bound state, as it's given. No barrier was searched between that state and the gas or a path's start, so the desorption barrier is taken as the binding's size. A reaction's values are those of the site where its path was followed, and its product may lie lower at another. A table of the fastest reaction's rates takes each method's own fastest at each temperature. A star marks what is bound to the surface, and ·H a molecule or ligand that has taken up a hydrogen.", "rates": {"about": "Rates are by transition-state theory, from each named method's energies on r²SCAN+rVV10's structures, with a value for each temperature. The spread is the range of the methods' logarithms. rev-vdW-DF2 and optB88-vdW are close kin, so their agreement shows little. Gases are ideal, with their translation, rigid rotation, symmetry number and spin. Calculated vibrations are r²SCAN+rVV10's harmonic ones, of the whole molecule and of the surface's light atoms that it engages. A small imaginary one counts as real, and any under 50 cm⁻¹ is raised to that. Estimated vibrations come from a rule of ours, which turns a gas's rigid motions into soft vibrations and is fitted to calculated ones, so their prefactors are only typical ones. On 919 calculated states, most of them outside that fit, it misses the free energy's thermal part by 12% on average (about 13-fold in a rate at 280 °C), and by far more with bulky ligands, so it's shifted to match a like calculated state where there is one. Where H₂ meets a precursor's fragment, the estimate for a top or an added product is instead the median of the like calculated ones, which misses those by 7% on average. Every site is taken to cover 0.2 nm², to match the calculated one, to ignore its neighbours and to trap each molecule that strikes it while it's empty. Desorption follows from that by detailed balance. “At once” marks a constant over kT/h, about 10¹³ s⁻¹, where this theory fails and no spread is given. A reaction's rate is how fast an unreacted site is converted for good, if that were its only reaction. A product can fall back until its by-product leaves, or until a further step uses it up, which is assumed to take a second. Only the time that a site spends unreacted is counted, so a rate can exceed that step's. The rate includes the wait for a molecule, so it can't exceed the collisions, and methods that all reach that limit may still differ on the barrier. Tunnelling, other conformers and a weakly bound molecule's free gliding are left out, so the spread isn't the whole error. These are single steps on an ideal face, and not rates of growth.", "celsius": [150, 250, 350], "pressures_Pa": {"precursor": 10, "co-reactant": 100}}, "surfaces": {"oxidised Ru": {"is": "a disordered RuO₂ layer on Ru(0001), with 3.8 OH per nm² (a model of ruthenium's native oxide)", "note": "This is one patch of 1.6 nm², whose sites differ from each other and from other patches', and it has many forms of much the same energy. Its thickness and oxygen content were set, and not calculated. In r²SCAN+rVV10 some of its Ru have weak moments, which weren't checked against a measurement.", "work_function_eV": {"r²SCAN+rVV10": 5.54}}, "SiOCH": {"is": "methylated amorphous SiO₂ (a model of SiOCH), with 2.8 Si–CH₃ and 1.4 OH per nm²", "note": "This is one patch of 1.5 nm² of one glass, whose sites differ from each other and from other patches'. It has strained small rings, and hollows about 5 Å deep. Its methyls are all on top, where a real low-k film also has them inside, and often pores.", "slab's_band_edges_from_the_vacuum_eV": {"r²SCAN+rVV10": {"highest_filled": -7.73, "lowest_empty": -1.43}, "HSE06-D3(BJ)": {"highest_filled": -8.57, "lowest_empty": -1.24}}}}, "precursor_on_the_clean_surfaces": {"oxidised Ru": {"cell": "1.57 nm², 132 atoms before the gas, 1×1 k-points and 540 eV", "whole_molecule": {"held_by": "1 hydrogen bond between its O and the face's H", "shortest_distances_Å": {"its O to the face's H": 2.0}, "bader_charge_of_the_bound_molecule_e": 0.07, "binding_energy_eV": {"r²SCAN+rVV10": -1.01, "rev-vdW-DF2": -0.79, "optB88-vdW": -1.05, "spread": "0.26 eV (26%)"}, "vibrations": "calculated", "desorption": {"log10_prefactor_per_second_at_250_C": 18.1, "log10_rate_constant_per_second": {"r²SCAN+rVV10": [7.4, 9.4, 10.8], "rev-vdW-DF2": [10.0, 11.6, 12.6], "optB88-vdW": [6.8, 9.0, 10.5], "spread": [3.2, 2.6, 2.1]}}}, "fastest_reaction_by_r²SCAN+rVV10_at_250_C": {"equation": "Ru(dmbd)(CO)₃ → Ru(dmbd)(CO)₂* + CO*, and then CO leaves to the gas", "sort": "scission of its Ru–CO bond", "lengths_at_its_top_Å": {"Ru–C, parting": 2.57}, "barrier_eV": {"r²SCAN+rVV10": 0.98, "rev-vdW-DF2": 1.09, "optB88-vdW": 1.04, "spread": "0.11 eV (11%)"}, "desorption_barrier_of_the_by_product_eV": {"r²SCAN+rVV10": 1.43, "rev-vdW-DF2": 1.2, "optB88-vdW": 1.25, "spread": "0.23 eV (16%)"}, "vibrations": "calculated and estimated", "log10_prefactor_per_second_at_250_C": 11.7}, "log10_rate_of_the_fastest_reaction_per_site_per_second": {"r²SCAN+rVV10": [-3.7, -3.2], "rev-vdW-DF2": [-7.3, -6.3, -5.6], "optB88-vdW": [-3.6, -3.2, -3.0]}, "other_reactions": [{"equation": "Ru(dmbd)(CO)₃ → C₉H₉O₃Ru* + H*, by C–H scission", "r²SCAN+rVV10": {"reaction_energy_eV": -0.68}}, {"equation": "Ru(dmbd)(CO)₃ → RuC₉H₁₀O₃*, with new covalent bonds", "r²SCAN+rVV10": {"reaction_energy_eV": -1.17}}, {"equation": "O–H* + Ru(dmbd)(CO)₃ → O–Ru(CO)₃(dmbd·H)*", "r²SCAN+rVV10": {"reaction_energy_eV": -1.12}}, {"equation": "Ru(dmbd)(CO)₃ → Ru(dmbd)(CO)₂* + CO", "no_result": "DFT followed it, but its top, its product or its rate was unsound, so its values are left out. As calculated it wasn't clearly faster than those that are given, though it might be."}]}, "SiOCH": {"cell": "1.45 nm², 109 atoms before the gas, 1×1 k-points and 540 eV", "whole_molecule": {"held_by": "1 hydrogen bond between its O and the face's H", "shortest_distances_Å": {"its O to the face's H": 2.14}, "bader_charge_of_the_bound_molecule_e": 0.0, "binding_energy_eV": {"r²SCAN+rVV10": -0.69, "rev-vdW-DF2": -0.59, "optB88-vdW": -0.89, "HSE06-D3(BJ)": -0.77, "ωB97M-V": -0.72, "spread": "0.30 eV (43%)"}, "vibrations": "calculated", "desorption": {"log10_rate_constant_per_second": {"r²SCAN+rVV10": [11.8, "at once", "at once"], "rev-vdW-DF2": [12.9, "at once", "at once"], "optB88-vdW": [9.3, 11.1, 12.3], "HSE06-D3(BJ)": [10.8, 12.3, "at once"], "ωB97M-V": [11.3, 12.7, "at once"], "spread": [3.6, null, null]}}}, "fastest_reaction_by_r²SCAN+rVV10_at_250_C": {"equation": "O–H* + Ru(dmbd)(CO)₃ → O–Ru(CO)₃(dmbd·H)*", "doubts": ["Some of these results are doubtful; see the notes after them."], "sort": "addition of the face's O–H to its dmbd ligand and its Ru", "lengths_at_its_top_Å": {"O–H, parting": 1.56, "H–C, forming": 1.22, "Ru–O, forming": 2.97}, "bader_charge_of_the_gas's_atoms_at_its_end_e": 0.7, "barrier_eV": {"r²SCAN+rVV10": 1.22, "rev-vdW-DF2": 1.19, "optB88-vdW": 1.19, "HSE06-D3(BJ)": 1.28, "ωB97M-V": 1.23, "spread": "0.09 eV (7%)"}, "reaction_energy_eV": {"r²SCAN+rVV10": -0.7, "rev-vdW-DF2": -0.55, "optB88-vdW": -0.91, "HSE06-D3(BJ)": -0.66, "ωB97M-V": -0.73, "spread": "0.36 eV (51%)"}, "vibrations": "calculated", "log10_prefactor_per_second_at_250_C": 12.1, "notes_on_the_results": {"doubts": ["By r²SCAN+rVV10 at 250 °C its product mostly falls back, so its rate rests on the assumed further step, and would be higher if that is quicker.", "A path with a saddle 0.34 eV lower was passed over, for its poorer product or its other stages."]}}, "log10_rate_of_the_fastest_reaction_per_site_per_second": {"r²SCAN+rVV10": [-9.1, -9.5, -9.6], "rev-vdW-DF2": [-10.1, -10.9, -9.9], "optB88-vdW": [-6.3, -7.4, -7.6], "HSE06-D3(BJ)": [-9.0, -9.9, -9.7], "ωB97M-V": [-8.7, -9.1, -9.5], "spread": [3.8, 3.5, 2.3]}, "other_reactions": [{"equation": "Ru(dmbd)(CO)₃ → Ru(dmbd)(CO)₂* + CO"}]}}, "co_reactant_on_the_clean_surface": {"oxidised Ru": {"cell": "1.57 nm², 132 atoms before the gas, 1×1 k-points and 540 eV", "whole_molecule": {"held_by": "no bond or hydrogen bond, going by distances", "shortest_distances_Å": {"its H to the face's Ru": 1.98}, "its_most_stretched_bond": "H–H, by 6%", "bader_charge_of_the_bound_molecule_e": 0.08, "binding_energy_eV": {"r²SCAN+rVV10": -0.27, "rev-vdW-DF2": -0.15, "optB88-vdW": -0.15, "spread": "0.12 eV (44%)"}, "vibrations": "calculated", "desorption": {"log10_rate_constant_per_second": {"r²SCAN+rVV10": ["at once", "at once", "at once"], "rev-vdW-DF2": ["at once", "at once", "at once"], "optB88-vdW": ["at once", "at once", "at once"]}}}, "fastest_reaction_by_r²SCAN+rVV10_at_250_C": {"equation": "OH* + H₂ → H* + H₂O", "sort": "condensation of its H–H with the face's O–H group", "lengths_at_its_top_Å": {"H–H, parting": 0.86, "H–O, forming": 1.56, "Ru–H, forming": 1.87}, "barrier_eV": {"rev-vdW-DF2": 0.55, "optB88-vdW": 0.61}, "top_eV": {"r²SCAN+rVV10": 0.27, "rev-vdW-DF2": 0.4, "optB88-vdW": 0.46, "spread": "0.19 eV (70%)"}, "reaction_energy_with_the_by_product_in_the_gas_eV": {"r²SCAN+rVV10": 0.39, "rev-vdW-DF2": 0.43, "optB88-vdW": 0.5, "spread": "0.11 eV (28%)"}, "desorption_barrier_of_the_by_product_eV": {"r²SCAN+rVV10": 1.27, "rev-vdW-DF2": 1.13, "optB88-vdW": 1.16, "spread": "0.14 eV (11%)"}, "vibrations": "calculated", "log10_prefactor_per_second_at_250_C": 12.2}, "log10_rate_of_the_fastest_reaction_per_site_per_second": {"r²SCAN+rVV10": [-0.8, 0.0, 0.5], "rev-vdW-DF2": [-2.4, -1.3, -0.6], "optB88-vdW": [-3.0, -1.8, -1.0], "spread": [2.2, 1.8, 1.5]}, "other_reactions": [{"equation": "H₂ → H* + H*", "r²SCAN+rVV10": {"top_eV": -0.2, "reaction_energy_eV": -0.72}, "notes_on_the_results": {"doubts": ["At 250 °C its product mostly falls back."]}}]}}, "co_reactant_on_what_the_precursor_leaves_at_250_C": {"oxidised Ru": {"the_fragment": "It's the product of Ru(dmbd)(CO)₃ → Ru(dmbd)(CO)₂* + CO*, and then CO leaves to the gas. The fragment is taken as given. By r²SCAN+rVV10 at 250 °C and 10 Pa it forms at 10^-3.7 s⁻¹ for each site. That first reaction has doubts of its own. An atom that is called the face's may be the fragment's.", "cell": "1.57 nm², 153 atoms before the gas, 1×1 k-points and 540 eV", "whole_molecule": {"held_by": "no bond or hydrogen bond, going by distances", "shortest_distances_Å": {"its H to the face's Ru": 2.8}, "bader_charge_of_the_bound_molecule_e": 0.01, "binding_energy_eV": {"r²SCAN+rVV10": -0.13, "rev-vdW-DF2": -0.08, "optB88-vdW": -0.11, "spread": "0.05 eV (38%)"}, "vibrations": "calculated", "desorption": {"log10_prefactor_per_second_at_250_C": 13.4, "log10_rate_constant_per_second": {"r²SCAN+rVV10": [12.9, 13.0, 13.1], "rev-vdW-DF2": ["at once", "at once", "at once"], "optB88-vdW": ["at once", "at once", "at once"]}}}, "fastest_reaction_by_r²SCAN+rVV10_at_250_C": {"equation": "Ru(dmbd)(CO)₂* + H₂ → Ru(dmbd)(CO)₂(H₂), which leaves the face", "sort": "displacement of the whole fragment from the face", "lengths_at_its_top_Å": {"Ru–O, parting": 2.91, "Ru–H, forming": 2.26}, "desorption_barrier_of_the_by_product_eV": {"r²SCAN+rVV10": 0.92, "rev-vdW-DF2": 0.72, "optB88-vdW": 0.95, "spread": "0.23 eV (25%)"}, "vibrations": "calculated", "log10_prefactor_per_second_at_250_C": 12.6}, "other_reactions": [{"equation": "Ru(dmbd)(CO)₂* + H₂ → RuH(dmbd)(CO)₂* + H*, with that H on an atom that held the fragment", "notes_on_the_results": {"doubts": ["At 250 °C its product mostly falls back.", "At its path's end the fragment's metal has lost its last bond to the face, which the equation doesn't show."]}}, {"equation": "Ru(dmbd)(CO)₂* + H₂ → Ru(dmbd)(CO)(H₂)* + CO", "doubts": ["Some of these results are doubtful; see the notes after them."], "notes_on_the_results": {"doubts": ["Its top is a constrained structure, and no saddle."]}}, {"equation": "Ru(dmbd)(CO)₂* + H₂ → RuH(CO)₂(dmbd·H)*", "doubts": ["Some of these results are doubtful; see the notes after them."], "notes_on_the_results": {"doubts": ["At 250 °C its product mostly falls back.", "Bonds changed as its surface was relaxed, so that may differ from its description."]}}]}, "SiOCH": {"the_fragment": "It's the product of O–H* + Ru(dmbd)(CO)₃ → O–Ru(CO)₃(dmbd·H)*. The fragment is taken as given. By r²SCAN+rVV10 at 250 °C and 10 Pa it forms at 10^-7.8 s⁻¹ for each site, and falls back at 10^1.6 s⁻¹. ·H₂ marks a ligand that has taken up two hydrogens. An atom that is called the face's may be the fragment's.", "cell": "1.45 nm², 132 atoms before the gas, 1×1 k-points and 540 eV", "whole_molecule": {"held_by": "no bond or hydrogen bond, going by distances", "shortest_distances_Å": {"its H to the face's O": 2.68}, "bader_charge_of_the_bound_molecule_e": 0.0, "binding_energy_eV": {"r²SCAN+rVV10": -0.07, "rev-vdW-DF2": -0.08, "optB88-vdW": -0.1, "HSE06-D3(BJ)": -0.08, "ωB97M-V": -0.08, "spread": "0.03 eV"}, "vibrations": "calculated", "desorption": {"log10_prefactor_per_second_at_250_C": 12.6, "log10_rate_constant_per_second": {"r²SCAN+rVV10": [12.8, 12.8, 12.7], "rev-vdW-DF2": [12.7, 12.7, 12.7], "optB88-vdW": [12.4, 12.5, 12.5], "HSE06-D3(BJ)": [12.7, 12.7, 12.6], "ωB97M-V": [12.7, 12.7, 12.7], "spread": [0.4, 0.3, 0.2]}}}, "fastest_reaction_by_r²SCAN+rVV10_at_250_C": {"equation": "Ru(CO)₃(dmbd·H)* + H₂ → RuH(CO)₃* + dmbd·H₂", "doubts": ["Some of these results are doubtful; see the notes after them."], "sort": "transfer of its hydrogen to the fragment's dmbd·H", "lengths_at_its_top_Å": {"H–H, parting": 1.06, "H–C, forming": 1.55, "Ru–H, forming": 1.7}, "the_same_with_the_product_settled_to_a_lower_form_which_the_rates_do_not_use_eV": {"r²SCAN+rVV10": 0.75, "rev-vdW-DF2": 0.75, "optB88-vdW": 0.87, "HSE06-D3(BJ)": 0.5, "ωB97M-V": 0.71, "spread": "0.37 eV (49%)"}, "desorption_barrier_of_the_by_product_eV": {"r²SCAN+rVV10": 0.79, "rev-vdW-DF2": 0.71, "optB88-vdW": 0.96, "HSE06-D3(BJ)": 0.74, "ωB97M-V": 0.87, "spread": "0.25 eV (32%)"}, "vibrations": "calculated", "log10_prefactor_per_second_at_250_C": 11.5, "notes_on_the_results": {"doubts": ["A stretch of its way has no located saddle, and a higher one may lie there."]}}, "other_reactions": [{"equation": "Ru(CO)₃(dmbd·H)* + H₂ → RuH(CO)₃(dmbd·H)* + H*, with that H on an atom that held the fragment", "notes_on_the_results": {"doubts": ["At 250 °C its product mostly falls back."]}}, {"equation": "Ru(CO)₃(dmbd·H)* + H₂ → Ru(CO)₂(dmbd·H)(H₂)* + CO", "doubts": ["Some of these results are doubtful; see the notes after them."], "notes_on_the_results": {"doubts": ["Its saddle is very loose, or another motion's."]}}]}}, "comparison": {"about": "These are calculated steps on ideal slabs, and no forecast of whether or where a film grows, even where the methods agree. A rule that we built on such steps called 22 of 50 published cases of selective deposition rightly (44%), where always saying “no selectivity” gets 25. What follows comes from the same states as the rates above. The precursor's uptake is how often an empty site gains it for at least a second. Where the bound molecule stays that long, every collision is assumed to count, less any that a calculated saddle before that state turns back. Otherwise it's the collisions times the chance of its likeliest reaction that leaves its central atom there. It has a range where a product can fall back or carry that atom off, or where the whole molecule, if it ignored its neighbours, would fill most sites but leaves within a second, as the further step that uses that state up takes a second or no time. Where r²SCAN+rVV10 has a by-product leave within that second, its calculated exit is the further step, and gives no range.", "log10_of_the_precursor's_uptake_on_oxidised Ru_over_that_on_SiOCH": {"r²SCAN+rVV10": ["5.7 to 9.0", "4.1 to 9.0", "3.8 to 8.9"], "rev-vdW-DF2": ["2.8 to 6.9", "2.2 to 7.9", "1.9 to 7.1"], "optB88-vdW": ["2.7 to 6.1", "2.4 to 6.8", "2.0 to 6.8"], "spread": [3.0, 2.2, 2.1]}, "at_250_C": "By r²SCAN+rVV10, on oxidised Ru the precursor is taken up by reacting (Ru(dmbd)(CO)₃ → Ru(dmbd)(CO)₂* + CO*, and then CO leaves to the gas), at about 10^-4 s⁻¹, or at about 10^0 s⁻¹ if the product of another path (Ru(dmbd)(CO)₃ → C₉H₉O₃Ru* + H*, by C–H scission), which can fall back, is used up at once. On oxidised Ru part of that reaction's way has no calculated top, so the rate may be too high. On SiOCH the precursor is taken up by reacting (O–H* + Ru(dmbd)(CO)₃ → O–Ru(CO)₃(dmbd·H)*), at about 10^-9 s⁻¹, or at about 10^-8 s⁻¹ if that product, which can fall back, is used up at once. On SiOCH that reaction may have an easier way than the one that is given, so the rate may be too low. Its calculated uptake is at least tenfold faster on oxidised Ru by all 3 methods."}}